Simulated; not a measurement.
{"formula": "CaH2", "space_group": "Pnma", "property": "relaxed structure and ground state", "method": {"name": "PBE+D3", "program": "dft", "in_general": "The crystal is relaxed with density functional theory in a plane-wave PAW code, using PBE+D3, with spin. That is PBE, a GGA functional, with the D3(BJ) correction for dispersion forces. DFT starts from a learned potential's guess (PET-MAD or PET-OMat) where that lies near the starting structure, and from the starting structure too where the guess goes far. A few collinear magnetic orders are tried wherever a moment survives, and the relaxation keeps the starting symmetry unless such an order lowers it. All this is at 0 K, for perfectly ordered crystals, without zero-point energy, spin–orbit coupling or a Hubbard U."}, "values": {"volume_Å3_per_atom": 11.35, "density_g_per_cm3": 2.05, "formation_energy_eV_per_atom": -0.647, "band_gap_eV": 3.0, "least_direct_gap_eV": 3.73, "magnetic_order": "none"}, "structure": {"cell": {"a": 5.795, "b": 3.519, "c": 6.678}, "sites": [["Ca", "4c", 0.2398, 0.25, 0.111], ["H", "4c", 0.3543, 0.25, 0.4279], ["H", "4c", 0.474, 0.25, 0.8208]], "relaxed_in": "PBE+D3", "starting_structure": "a measured one from the Crystallography Open Database", "before_relaxation": {"space_group": "Pnma", "cell": {"a": 5.97, "b": 3.602, "c": 6.834}, "sites": [["Ca", "4c", 0.2396, 0.25, 0.1099], ["H", "4c", 0.362, 0.25, 0.428], ["H", "4c", 0.471, 0.25, 0.828]]}}, "measured": ["Measured at 150 K: a = 5.970 Å, b = 3.602 Å and c = 6.834 Å (Lang et al., Journal of the American Chemical Society, 2010; COD 4103660). The relaxed volume is 7.3% smaller. In the measured cell, the relaxed fractional coordinates put every atom within 0.06 Å of its measured place."], "notes_on_the_results": {"notes": ["Relaxed CaH₂: space group Pnma, 12 atoms in the primitive cell, 11.35 Å³ per atom, 2.05 g/cm³", "Neighbours: Ca has 9 H at 2.21 to 2.57 Å. H1 has 4 Ca (2 at 2.21, 1 at 2.22 and 1 at 2.25 Å). H2 has 5 Ca (1 at 2.37, 2 at 2.46 and 2 at 2.57 Å). The shortest Ca–Ca distance is 3.44 Å.", "Formation energy: −0.647 eV per atom, from fcc Ca (space group Fm-3m) and H₂ molecules.", "Magnetism: no moments survive from a start with parallel spins.", "Band gap (PBE+D3): 3.00 eV, indirect, from a point near k = (0.33, 0, 0) to a point near k = (0.43, 0.38, 0). The least direct gap is 3.73 eV, at a point near k = (0.18, 0, 0.31). Here k is in the reciprocal axes of the conventional cell."]}, "run_times": {"this_calculation": ["PBE+D3 single point, 2 runs (12 atoms): 8 s (60 k-points, spin-polarised) and 8 s (280 k-points) on 4 vCPUs (Intel Xeon).", "PBE+D3 relaxation (12 atoms, 60 k-points, 6 steps): 6 s on 4 vCPUs (Intel Xeon).", "PBE+D3 single point with band energies, 3 runs (12 atoms, 72 k-points): from 4 s (bands at 13 k-points) to 8 s (bands at 100 k-points) on 4 vCPUs (Intel Xeon), summing to 18 s.", "s-dftd3, D3 dispersion energies at several volumes (12 atoms): 1 s on 4 vCPUs (AMD EPYC).", "Together these used 2.7 vCPU-minutes."]}}